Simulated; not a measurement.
{"formula": "Hf3Ag2In3", "space_group": "Immm", "property": "optical response and colour of a metal", "method": {"name": "r²SCAN", "program": "dft", "known_error": "In our tests on 21 metals, its reflectance near 633 nm missed the measured one by 4 percentage points in the median, but by 19 to 28 in copper, TiN and AuAl₂, and in an earlier test by 38 in VN."}, "notes": ["The spectrum is that of independent particles, without local fields or spin–orbit coupling. The free electrons' damping isn't calculated, but taken as 0.1 eV. The transitions between bands are smeared by 0.1 eV, and their lifetimes, which would smooth peaks and dips, are left out.", "A reflectance is a flat surface's at normal incidence, and the colour is that of its mirror reflection in daylight. They and ε are means over polarisations. The film is free-standing and has that mean ε, and the sunlight is AM1.5G. The sphere is far smaller than the wavelength, and a value for a range is a mean over photon energy.", "r²SCAN puts the filled d bands of Ag too high, so any transitions from them begin too low, in a true metal by some tenths of an eV.", "The lowest plasmon is taken as the first energy at which ε₁ rises through zero with an ε₂ under 2, or under 5 if that zero is sharp. The strongest peak of energy loss can lie far higher. Over 8 eV ε₁ often grazes zero, so the plasmon can be many eV wide, and another zero could have counted. Its energy hasn't been tested against measurement."], "structure": {"cell": {"a": 4.397, "b": 4.452, "c": 16.538}, "sites": [["Hf", "2a", 0, 0, 0], ["Hf", "4j", 0.5, 0, 0.1319], ["Ag", "4i", 0, 0, 0.25], ["In", "2c", 0.5, 0.5, 0], ["In", "4j", 0.5, 0, 0.3655]], "relaxed_in": "r²SCAN", "starting_structure": "a calculated one from the Alexandria database"}, "values": {"unscreened_plasma_energy_of_free_electrons_eV": 3.62, "least_unscreened_plasma_energy_over_polarisations_eV": 2.74, "polarisation_of_plasmon_and_onset": "along a", "lowest_plasmon_eV": 12.62, "interband_onset_eV": null, "reflectance_percent": {"450 nm": 52, "550 nm": 53, "633 nm": 55, "650 nm": 55}, "permittivity_at_633_nm": {"ε1": 3.0, "ε2": 24}, "interband_ε2": {"0.5 eV": 45, "0.75 eV": 35, "1 eV": 32, "1.25 eV": 26, "1.5 eV": 24, "2 eV": 23, "3 eV": 17, "5 eV": 9.3}, "colour_CIELAB": {"L*": 78, "a*": 1, "b*": 1, "C*": 1}, "sunlight_absorbed_by_an_opaque_piece_percent": 44, "daylight_through_a_10_nm_film_percent": 21, "width_of_hyperbolic_range_eV": 0.0, "absorption_of_a_small_sphere_in_water_um2_per_um3": {"400 to 700 nm": 13, "700 to 1350 nm": 4.8}, "mean_interband_ε2_from_800_to_2500_nm": 31}, "ground_state": {"method": "r²SCAN", "program": "dft", "energy_above_hull_meV_per_atom": 37, "magnetic_order": "none"}, "notes_on_the_results": {"notes": ["The free electrons' plasma energy is 3.62 eV (4.4 along a, 3.6 along b and 2.7 along c). The plasmon is given for light polarised along a, where the crystal conducts best. That polarisation's ε₁ first rises through zero at 0.74 eV, but with an ε₂ of 34 that is too damped to count as a plasmon. The lowest zero that is sharp, or has little loss, is the plasmon at 12.62 eV.", "For light polarised along a, the ε₂ of the transitions between bands is already over 1 at 0.3 eV, the lowest energy that is looked at, so no onset is given. A clear window, in which it stays under 1 just above the plasmon, is looked for only where the plasmon lies under 5 eV.", "At 633 nm, depending on the polarisation, it reflects 56% along a, 51% along b and 58% along c, a contrast of 7 points.", "The absorption of a small sphere of it in water has no strong, clear peak between 0.5 and 5 eV, but rises to 56 μm² per μm³ by 5 eV. The sphere's plasmon needs ε₁ near −3.5 and a small ε₂.", "From 2.18 eV to 3.10 eV, ε₁ is negative for one polarisation and positive for another, and that is the widest of several such stretches. But to count as hyperbolic it has to be larger in size than ε₂ in both, and no such range is 0.05 eV wide. Within that stretch it comes nearest at 2.71 eV, where ε is −0.13 + 16i along a, 2.2 + 18i along b and −2.5 + 21i along c."]}, "run_times": {"this_property": ["r²SCAN single point with independent-particle optics (8 atoms, 392 k-points, 196-point k-mesh for the optics, 141 bands, k·p interpolation between the k-points): 88 s on 4 vCPUs (AMD EPYC)."]}}